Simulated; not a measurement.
{"formula": "CuInHfS4", "space_group": "Imma", "property": "point defect", "of": {"defect": "Sn on In's site"}, "method": {"name": "DD-RSH-CAM supercell at one k-point, with the atoms held where r²SCAN left them after a search in PBEsol, and corrected for its size", "program": "VASP 6.6.1, with our DFT code for the band gap and the permittivities, and pydefect 0.10.1 for the correction", "known_error": "Seventeen donors' levels were 0.19 eV from measured ones on average, but the six deeper than 0.1 eV were 0.4 off and the worst 1.7."}, "notes": ["Only the nearest neighbours are listed, so longer bonds may be left out.", "The remaining notes are on the crystal's structure and ground state.", "r²SCAN puts Cu's and Ag's filled d levels too high, so such a compound's gap is typically 0.6 to 1.1 eV too narrow, and can close."], "caution": "Some of these results are doubtful; see the notes after them.", "structure": {"cell": {"a": 7.321, "b": 7.398, "c": 10.643}, "sites": [["Cu", "4e", 0, 0.25, 0.6203], ["In", "4a", 0, 0, 0], ["Hf", "4c", 0.25, 0.25, 0.25], ["S", "8h", 0, 0.0093, 0.2546], ["S", "8i", 0.2469, 0.25, 0.0085]], "relaxed_in": "r²SCAN", "starting_structure": "a calculated one from the Alexandria database"}, "values": {"host_band_gap_eV": 1.65, "stable_charges": [1, -1], "further_charges_may_be_stable": true, "transition_levels": [{"charges": "+1/-1", "above_valence_band_eV": 1.5, "below_conduction_band_eV": 0.15}]}, "ground_state": {"method": "r²SCAN", "program": "our DFT code", "energy_above_hull_meV_per_atom": 26, "magnetic_order": "none"}, "notes_on_the_results": {"notes": ["Those differ slightly, which adds to the error of any difference between the runs, and can by itself fail a check.", "Charges from +1 to −1 were calculated, in a supercell of 56 atoms whose images lie 10.4 Å apart. There, at one mean-value k-point, away from Γ, VASP relaxed ten defect structures with PBEsol, and then, with r²SCAN, the best at each charge that the defect held. A relaxation stops, often at its first step in the second functional, once it is predicted to gain under 4 meV more in the first or 8 meV in the second, and that gain is counted. One that runs out of steps may have up to 50 meV left. The size correction (after Kumagai and Oba) uses a static permittivity of 16 to 31 by axis, from our DFT code's perturbation theory with r²SCAN. That functional gives this crystal a direct gap of only 0.54 eV, so the permittivity is a rough one, from a coarse k-mesh that avoids the points of high symmetry.", "VASP then ran DD-RSH-CAM on three of the defect's structures and on the perfect cell, with the atoms held. Those are the states that were stable in r²SCAN or might become so, and the hybrid hasn't tested any other charge. The valence-band top is the perfect cell's highest level, moved by r²SCAN's step from its k-point to the true top, and the gap of 1.7 eV is DD-RSH-CAM's by our DFT code. These values leave out spin–orbit coupling, which hardly changes the ground state's gap. DD-RSH-CAM's share of exact exchange falls from 100% at short range to 11% at long range, which is the inverse of the crystal's electronic permittivity, and is half way between at 0.4 Å. Where a band edge is made of d levels whose shell isn't full, DD-RSH-CAM's gap can be far too wide: by 1 to 3 eV in the monoxides from MnO to NiO (Liu et al., 2020, J. Phys.: Condens. Matter 32, 015502). In our tests it is 0.7 eV too wide in TiO₂, whose shell is empty, and in LiCoO₂, whose cobalt has no moment, it is 6.5 eV where HSE06 gives 4.2. In our tests DD-RSH-CAM gives Cu₂O its measured gap, but makes those of CuCl, CuBr and CuI 0.5 to 0.8 eV too wide.", "As the Fermi level rises through the gap, the defect's charge goes from +1 to −1. (+1/−1) lies 1.50 eV above the valence-band top and 0.15 eV below the conduction-band bottom. It takes more than one electron at once, but there the charge 0 lies 0.03 eV higher, so near that a negative U isn't shown.", "Counting from the valence-band top, the study from r²SCAN's energies, in HSE06's gap of 1.3 eV, has (+1/0) at 1.28 eV; (0/−1) at 1.28 eV. That puts (+1/0) 0.02 eV and (0/−1) 0.02 eV below HSE06's conduction-band bottom.", "At a charge of +1, it has 6 S at 2.55 to 2.63 Å, where In had 6 S at 2.59 to 2.71 Å. At a charge of −1, it has 6 S at 2.72 to 2.76 Å, where In had 6 S at 2.59 to 2.71 Å."]}, "run_times": {"this_property": ["Our DFT code, r²SCAN DFPT permittivity and Born charges with their ground state (14 atoms, 5×5×5 k-mesh, 7×7×7 k-mesh for the density and further k-points of its own for the field's response): 2.4 min on 16 vCPUs (Intel Xeon).", "Our DFT code, RPA@r²SCAN dielectric matrix at one q-point with its ground state (14 atoms, 4 k-points, 1,202 empty bands, 150 eV screening cutoff): 67 s on 16 vCPUs (Intel Xeon).", "Our DFT code, DD-RSH-CAM single point (14 atoms, 4×4×4 k-mesh): 2.6 min on 16 vCPUs (Intel Xeon).", "Our DFT code, r²SCAN single point (14 atoms, 45 k-points): 16 s on 4 vCPUs (Intel Xeon).", "Our DFT code, HSE06 single point (14 atoms, 4×4×4 k-mesh): 1.7 min on 16 vCPUs (Intel Xeon).", "Our DFT code, r²SCAN single point with band energies (14 atoms, 4×4×4 k-mesh, bands at 4 k-points): 14 s on 4 vCPUs (Intel Xeon).", "Our DFT code, r²SCAN DFPT permittivity and Born charges with their ground state (14 atoms, 3×3×3 k-mesh): 4.8 min on 16 vCPUs (Intel Xeon).", "Our DFT code, r²SCAN DFPT Γ-point phonons with their ground state (14 atoms, 3×3×3 k-mesh): 13 min on 16 vCPUs (Intel Xeon).", "pydefect, finite-size charge corrections, 12 runs: 1 to 2 s each on 4 vCPUs, summing to 23 s.", "Its runs, timed or not, include those on the perfect crystal, and the semilocal search for the defect's structures."]}}